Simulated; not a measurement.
{"formula": "BaSrCuZn", "space_group": "R3m", "property": "electric field gradients and quadrupole couplings", "method": {"name": "r²SCAN+rVV10", "program": "dft", "known_error": "In our tests on 74 crystals, 83 quadrupole couplings of various elements lay typically 10% from the measured ones, and within 25% four times in five, though small ones can be far off."}, "notes": ["The gradients are for atoms at rest. Vzz is the tensor's principal value of largest size. A coupling is the size of eQVzz/h, for the isotope's tabulated quadrupole moment Q (Stone, IAEA, INDC(NDS)-0833, 2021)."], "caution": "Some of these results are doubtful; see the notes after them.", "structure": {"cell": {"a": 4.414, "c": 24.538}, "sites": [["Ba", "3a", 0, 0, 0], ["Sr", "3a", 0, 0, 0.1708], ["Cu", "3a", 0, 0, 0.4227], ["Zn", "3a", 0, 0, 0.7561]], "relaxed_in": "r²SCAN+rVV10", "starting_structure": "a calculated one from the Alexandria database"}, "values": {"sites": {"Ba": {"Vzz_1e21_V_per_m2": -5.09, "asymmetry": 0.0, "isotope": "137Ba", "quadrupole_coupling_size_MHz": 29.1, "highest_NQR_line_MHz": 14.5}, "Sr": {"Vzz_1e21_V_per_m2": -0.12, "asymmetry": 0.0, "isotope": "87Sr", "quadrupole_coupling_size_MHz": 0.892, "highest_NQR_line_MHz": 0.149}, "Cu": {"Vzz_1e21_V_per_m2": 4.17, "asymmetry": 0.0, "Vzz_axis": "along c", "isotope": "63Cu", "quadrupole_coupling_size_MHz": 22.2, "highest_NQR_line_MHz": 11.1}, "Zn": {"Vzz_1e21_V_per_m2": 5.49, "asymmetry": 0.0, "isotope": "67Zn", "quadrupole_coupling_size_MHz": 16.2, "highest_NQR_line_MHz": 4.86}}}, "ground_state": {"method": "r²SCAN+rVV10", "program": "dft", "energy_above_hull_meV_per_atom": 20, "magnetic_order": "none"}, "notes_on_the_results": {"notes": ["By Löwdin's projections, Cu's d orbitals hold 9.79 electrons, and dxy + dx²−y² − (dxz + dyz)/2 − dz² is 0.00, with z along the axis of Vzz. These counts move charge from anions to cations, so they compare only between sites with like neighbours, and to about 0.03 electron. A positive imbalance makes Vzz more positive, but uneven p orbitals, which aren't counted, often outweigh it.", "At Ba, Sr and Zn, a coarser mesh of k-points may change the gradient by up to a quarter, or by 0.04 × 10²¹ V/m² where it is small."]}, "run_times": {"this_property": ["r²SCAN+rVV10 single point with electric field gradients, 2 runs (4 atoms): 14 s (3,200 k-points) and 28 s (8,788 k-points) on 16 vCPUs (AMD EPYC).", "r²SCAN+rVV10 single point (4 atoms, 1,728 k-points): 55 s on 4 vCPUs (AMD EPYC).", "Together these used 15 vCPU-minutes."]}}